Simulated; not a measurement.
{"formula": "LiPd2Ge", "space_group": "Fm-3m", "property": "the elastic constants, and the bulk, shear and Young's moduli, in a hybrid", "method": {"name": "small strains in a hybrid, starting from the crystal as relaxed in HSEsol", "program": "dft", "run_in": "HSEsol", "as_run": ["The DFT code strained the relaxed crystal in HSEsol. Its stresses are corrected for a coarse k-mesh by runs of r²SCAN. r²SCAN has next to no gap there, so a second coarse mesh checks that correction."], "in_general": "The crystal is strained slightly along each independent direction, in the hybrid that relaxed it and its own magnetic order. Each cell's atoms are relaxed on a coarse k-mesh, and r²SCAN's change of stress on a fine one corrects for that, except in a magnetic or correlated insulator, or where a strain nearly closes r²SCAN's gap. The moduli are Hill's means at 0 K. The DFT code relaxes the crystal and each strained cell's atoms, and gives the stresses. Our own scripts combine them and fit the constants.", "caveats": ["Those differ slightly, which adds to the error of any difference between the runs, and can by itself fail a check."]}, "caution": "Some of these results are doubtful; see the notes after them.", "values": {"bulk_modulus_in_GPa": 148, "shear_modulus_in_GPa": 40, "Young's_modulus_in_GPa": 111}, "structure": {"cell": {"a": 5.962}, "sites": [["Li", "4a", 0, 0, 0], ["Pd", "8c", 0.25, 0.25, 0.25], ["Ge", "4b", 0.5, 0.5, 0.5]], "relaxed_in": "HSEsol", "starting_structure": "a calculated one from the Materials Project"}, "notes_on_the_results": {"notes": ["The DFT code strained the relaxed crystal in HSEsol. Its stresses are corrected for a coarse k-mesh by runs of r²SCAN. r²SCAN has next to no gap there, so a second coarse mesh checks that correction.", "Elastic constants in GPa (atoms relaxed under strains of about 2%): C₁₁ = 166, C₁₂ = 138, C₄₄ = 80.0.", "A polycrystal, by Hill's mean: bulk modulus 148 GPa, shear modulus 40.4 GPa, Young's modulus 111 GPa, Poisson's ratio 0.37. The crystal is so anisotropic that the mean is only a rough guide, since Reuss's and Voigt's bounds put the shear modulus between 27.2 and 53.5 GPa.", "With 729 k-points on the coarse mesh in place of 432, the bulk and shear moduli are 148 and 38.0 GPa, and single strains' stiffnesses move by up to 16%.", "Held at HSEsol's lattice and not its own, and with its atoms relaxed, r²SCAN gives a bulk modulus of 159 GPa and a shear modulus of 38.1 GPa."], "on_the_method": {"caveats": ["With 729 k-points on the coarse mesh in place of 432, the bulk and shear moduli are 148 and 38.0 GPa, and single strains' stiffnesses move by up to 16%."]}}, "run_times": {"this_calculation": ["r²SCAN relaxation in a fixed cell for the elastic constants, 3 runs (4 atoms, 18×18×18 k-mesh): from 6 s (1 step) to 35 s (3 steps) on 16 vCPUs, summing to 70 s.", "HSEsol relaxation in a fixed cell for the elastic constants, 2 runs (4 atoms, 432 k-points): 96 s (4 steps) and 2.1 min (3 steps) on 16 vCPUs.", "r²SCAN single point for the elastic constants, 4 runs (4 atoms): from 7 s (432 k-points) to 8 s (9×9×9 k-mesh) on 4 vCPUs (Intel Xeon), summing to 31 s.", "r²SCAN single point for the elastic constants (4 atoms, 18×18×18 k-mesh): 8 s on 16 vCPUs (AMD EPYC).", "r²SCAN single point for the elastic constants (4 atoms, 18×18×18 k-mesh): 45 s on 4 vCPUs (Intel Xeon).", "HSEsol single point for the elastic constants, 2 runs (4 atoms, 9×9×9 k-mesh): 47 to 51 s each on 16 vCPUs (AMD EPYC).", "Together these used 1.8 vCPU-hours."]}}